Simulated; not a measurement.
{"formula": "PrP5", "space_group": "P2_1/m", "property": "band gap under pressure", "method": {"name": "r²SCAN, from cells of slightly less and more volume with the shape and atoms relaxed, at 0 K", "program": "our DFT code", "known_error": "In our tests of r²SCAN on nine mostly stiff crystals without moments, the gap's dE/d ln V was on average 1.0 eV from the measured one and its dE/dP 7 meV per GPa, though a soft crystal's error per GPa can be many times that; none of those tests used our PAW files with 4f in the core."}, "notes": ["With 4f held in the core, the band edges are those of the other electrons, and the real crystal may have a 4f level between them.", "The remaining notes are on the crystal's structure and ground state.", "Pr is calculated as trivalent, with its 4f electrons held in the core, so their moment and levels are left out. Its PAW file is pslibrary's, regenerated with an added f projector that was set by agreement with VASP."], "caution": "The crystal's structure or ground state is in some doubt; see the notes after the results.", "values": {"gap_slope_with_pressure_meV_per_GPa": -28.4, "gap_slope_with_log_volume_eV": 1.68, "least_direct_gap_slope_with_log_volume_eV": 1.28, "hydrostatic_bulk_modulus_GPa": 59.0}, "structure": {"cell": {"a": 5.089, "b": 9.616, "c": 5.498, "beta": 102.16}, "sites": [["Pr", "2e", 0.0092, 0.25, 0.3495], ["P", "2e", 0.2954, 0.25, 0.9026], ["P", "4f", 0.2964, 0.5305, 0.4009], ["P", "4f", 0.3862, 0.5897, 0.0489]], "relaxed_in": "r²SCAN", "starting_structure": "a calculated one from the Materials Project"}, "ground_state": {"method": "r²SCAN", "program": "our DFT code", "energy_above_hull_meV_per_atom": 0, "band_gap_eV": 0.16, "magnetic_order_without_4f_moments": "none"}, "notes_on_the_results": {"notes": ["With 1% less and more volume (steps of 0.01 in ln V), and the shape and atoms relaxed, the pressure changes by +0.60 and −0.58 GPa, which is a bulk modulus of 59.0 GPa. Each 1% of volume changes a by 0.55%, b by 0.17% and c by 0.20%, and the angles too.", "The r²SCAN gap changes by −17 meV when squeezed and by +16 meV when stretched, so dE/d ln V is 1.68 eV and dE/dP is −28.4 meV per GPa.", "The least direct gap changes by −13 meV when squeezed and by +13 meV when stretched, so its dE/d ln V is 1.28 eV and its dE/dP is −21.7 meV per GPa.", "The remaining notes are on the crystal's structure and ground state.", "In r²SCAN, a gap as narrow as this crystal's is often half the real one, or less."]}, "run_times": {"this_property": ["Our DFT code, r²SCAN relaxation in a fixed cell, 9 runs (12 atoms, 144 k-points): from 7 s (1 step) to 24 s (6 steps) on 16 vCPUs (AMD EPYC), summing to 2.1 min.", "Our DFT code, r²SCAN single point with band energies, 3 runs (12 atoms, 84 k-points, bands at 174 k-points): 10 to 14 s each on 16 vCPUs (AMD EPYC), summing to 35 s.", "Together these used 42 vCPU-minutes."]}}